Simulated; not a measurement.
{"formula": "GaAs", "space_group": "P4_2/mnm", "property": "Seebeck coefficient against doping and temperature", "of": {"carriers": "holes"}, "method": {"name": "Boltzmann equation at a constant relaxation time, on r²SCAN's bands with spin–orbit coupling and without rVV10", "program": "The DFT code and BoltzTraP2 26.3.1", "known_error": "In our tests on 18 doped crystals with gaps under 1 eV in r²SCAN, it missed 76 measured coefficients by 24 μV/K in the median, and nine in ten by under 100."}, "notes": ["BoltzTraP2 interpolated the bands from 131 k-points that symmetry leaves distinct, and misses further points near the edges by about 1 meV.", "Each mass is that of one parabolic band with as many holes and the same conductivity or Seebeck coefficient. Those are of the holes alone, and count the undoped crystal's own among them.", "The values without an axis are for grains of all orientations side by side.", "While one sign of carrier conducts, the coefficient depends on how the relaxation time changes with energy, and not on its length. The second set of values has scattering in proportion to the density of states, which in doped crystals missed measurements by more, nearly always falling short, and sometimes had the wrong sign.", "Doping only moves the Fermi level in the static crystal's bands, which is crude at 10²¹ per cm³. Phonon drag and polarons are left out, and whether the crystal can be so doped or so heated isn't calculated."], "caution": "Some of these results are doubtful; see the notes after them.", "structure": {"cell": {"a": 6.891, "c": 3.998}, "sites": [["Ga", "4f", 0.1755, 0.1755, 0], ["As", "4g", 0.1832, 0.8168, 0]], "relaxed_in": "r²SCAN+rVV10", "starting_structure": "a calculated one from the Alexandria database"}, "values": {"net_doping_per_cm3": [1e+18, 1e+19, 1e+20, 1e+21], "seebeck_coefficient_microvolt_per_K": {"300 K": [421, 242, 105, 37], "600 K": [548, 354, 177, 73], "900 K": [540, 420, 234, 106]}, "seebeck_coefficient_with_scattering_by_density_of_states_microvolt_per_K": {"300 K": [301, 135, 66, 14], "600 K": [448, 259, 113, 30], "900 K": [377, 328, 157, 49]}, "seebeck_coefficient_by_axis_microvolt_per_K": {"a": {"300 K": [412, 234, 103, 36], "600 K": [543, 349, 175, 72], "900 K": [536, 417, 232, 105]}, "c": {"300 K": [461, 273, 110, 40], "600 K": [565, 368, 183, 76], "900 K": [552, 430, 242, 108]}}, "conductivity_over_relaxation_time_1e18_per_ohm_m_s": {"300 K": [0.052, 0.48, 4.3, 36], "600 K": [0.044, 0.43, 4.2, 36], "900 K": [0.044, 0.41, 4.0, 37]}, "conductivity_over_relaxation_time_by_axis_1e18_per_ohm_m_s": {"a": {"300 K": [0.063, 0.57, 4.8, 39], "600 K": [0.05, 0.5, 4.7, 40], "900 K": [0.05, 0.46, 4.5, 40]}, "c": {"300 K": [0.03, 0.3, 3.2, 30], "600 K": [0.031, 0.31, 3.2, 30], "900 K": [0.033, 0.31, 3.1, 30]}}, "undoped_seebeck_coefficient_microvolt_per_K": {"600 K": -399, "900 K": -293}, "undoped_seebeck_coefficient_with_scattering_by_density_of_states_microvolt_per_K": {"600 K": -598, "900 K": -438}, "undoped_seebeck_coefficient_by_axis_microvolt_per_K": {"a": {"600 K": -404, "900 K": -294}, "c": {"600 K": -384, "900 K": -290}}, "undoped_conductivity_over_relaxation_time_1e18_per_ohm_m_s": {"600 K": 0.00057, "900 K": 0.022}, "undoped_conductivity_over_relaxation_time_by_axis_1e18_per_ohm_m_s": {"a": {"600 K": 0.00066, "900 K": 0.025}, "c": {"600 K": 0.0004, "900 K": 0.016}}, "undoped_carriers_of_each_sign_per_cm3": {"600 K": 3600000000000000.0, "900 K": 1.5e+17}, "fermi_level_below_the_valence_band_top_eV": {"300 K": [-0.05, 0.01, 0.11, 0.4], "600 K": [-0.18, -0.06, 0.09, 0.39], "900 K": [-0.33, -0.15, 0.05, 0.37]}, "conductivity_mass_in_electron_masses": {"300 K": [0.55, 0.59, 0.66, 0.78], "600 K": [0.64, 0.65, 0.68, 0.77], "900 K": [0.68, 0.68, 0.7, 0.77]}, "seebeck_mass_in_electron_masses": {"300 K": [0.57, 0.64, 0.82, 1.2], "600 K": [0.77, 0.78, 0.84, 1.3], "900 K": [0.87, 0.88, 0.92, 1.3]}, "highest_power_factor_over_relaxation_time_1e10_W_per_m_K2_s": {"300 K": 5.0, "600 K": 19, "900 K": 41}, "doping_at_that_power_factor_per_cm3": {"300 K": 1e+21, "600 K": 1e+21, "900 K": 1e+21}, "seebeck_coefficient_at_that_power_factor_microvolt_per_K": {"300 K": 37, "600 K": 73, "900 K": 106}, "with_a_coefficient_of_at_least_100_microvolt_per_K": {"highest_power_factor_over_relaxation_time_1e10_W_per_m_K2_s": {"300 K": 4.7, "600 K": 15}, "doping_at_that_power_factor_per_cm3": {"300 K": 9e+19, "600 K": 4e+20}, "seebeck_coefficient_at_that_power_factor_microvolt_per_K": {"300 K": 111, "600 K": 102}}, "gap_of_these_bands_eV": 0.91}, "ground_state": {"method": "r²SCAN+rVV10", "program": "dft", "energy_above_hull_meV_per_atom": 94, "magnetic_order": "none"}, "notes_on_the_results": {"notes": ["The undoped crystal's own electrons and holes change the coefficient by 10 μV/K or more up to 10¹⁸ per cm³ at 900 K, and the second set's often at heavier doping and lower temperature too. Those values hang on the gap, and on giving electrons and holes the same relaxation time. r²SCAN usually makes a gap too narrow. HSE06 gives these bands a gap of 1.24 eV.", "The bands have a gap of 0.91 eV, against a gap of 1.01 eV without spin–orbit coupling.", "Within 0.3 eV of their top, the valence bands have maxima at Γ (one valley) and at Γ (one valley, 0.08 eV lower).", "The undoped values hang on the gap, and the coefficient above all on the assumption that electrons and holes have the same relaxation time. At 600 K they hold only for a perfect crystal, since a real one's defects can outnumber so few carriers. At 300 K the gap is too wide for the sums to give them.", "The highest power factor is sought among the dopings of 10¹⁷ to 10²¹ per cm³ that give the coefficient the carriers' own sign, and leave the Fermi level within 0.5 eV of the gap. At 300, 600 and 900 K it is still rising at one of those limits. At 300 and 600 K its coefficient is under 100 μV/K in size, so the carriers' own conduction of heat would leave a poor thermoelectric.", "The remaining notes are on the crystal's structure and ground state.", "The crystal lies 94 meV per atom above another structure of this formula, a measured one (COD 9008845) in space group F-43m.", "At its size, the gap in r²SCAN+rVV10 is typically 20 to 40% too narrow, by our tests, and can be under half the real one."]}, "run_times": {"this_property": ["r²SCAN single point, 2 runs (8 atoms): 7 s (48 k-points) and 11 s (192 k-points) on 4 vCPUs (AMD EPYC).", "r²SCAN single point with band energies, 3 runs (8 atoms, 48 k-points): from 6 s (bands at 6 k-points) to 12 s (bands at 53 k-points) on 4 vCPUs (AMD EPYC), summing to 26 s.", "r²SCAN+SOC single point with band energies, 3 runs (8 atoms, 48 k-points): from 11 s (bands at 42 k-points) to 33 s (bands at 78 k-points) on 16 vCPUs (Intel Xeon), summing to 57 s.", "r²SCAN+SOC single point with band energies (8 atoms, 48 k-points, bands at 6 k-points): 11 s on 4 vCPUs (AMD EPYC).", "BoltzTraP2, band interpolation and Boltzmann transport (8 atoms, 8 bands, 131 irreducible k-points): 8 s on 4 vCPUs (AMD EPYC).", "BoltzTraP2, band interpolation and search for valleys (8 atoms, 8 bands, 131 irreducible k-points): 7 s on 4 vCPUs (AMD EPYC).", "Together these used 20 vCPU-minutes."]}}